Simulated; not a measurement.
{"formula": "SrMnAsO6", "space_group": "P312", "property": "relaxed structure and formation energy", "method": {"name": "r²SCAN+U (U = 1.7 eV on Mn)", "program": "dft", "known_error": "On oxides and halides with a U in our tests, it missed measured formation enthalpies by 0.03 eV per atom and volumes by 1% on average. Its competing phases and elements may have used one too. Put on one zero, their energies agreed within 0.13 meV per atom in nine of ten, but about one magnetic run in fifty ended in another state."}, "notes": ["A learned potential took the relaxation's first steps, and DFT finished it. No distortion of lower symmetry was looked for, except any that an order of spins or orbitals brings, so the crystal may be unstable against one.", "The hull is built from a list of measured and predicted phases of these elements, in the same method. Most of those were relaxed by a learned potential and then loosely by DFT, which in a few left the potential's cell as it was.", "The energies of the metals with a U, and of O₂, F₂ and Cl₂, each have a shift that is fitted to measured formation enthalpies.", "The formation energy is relative to fcc Sr (ferromagnetic in r²SCAN, unlike the real metal; the moments lower that metal by about 8 meV per Sr atom), Mn's fitted energy, black As (not its usual form) and O₂'s fitted energy.", "Our list of phases has no other structure of this formula, so none was compared.", "r²SCAN+U can choose the wrong magnetic order, or give one to a crystal that really has none."], "caution": "Some of these results are doubtful; see the notes after them.", "values": {"formation_energy_eV_per_atom": -1.956, "energy_above_hull_meV_per_atom": 107, "band_gap_eV": 0.0, "states_at_fermi_level_per_eV_per_atom": 0.2, "unenhanced_sommerfeld_coefficient_mJ_per_K2_per_mol_of_atoms": 0.47, "density_g_per_cm3": 4.59, "volume_Å3_per_atom": 12.61, "magnetic_order": "ferromagnetic", "kind_of_order_is_decided_in_this_method": true, "net_moment_μB_per_formula_unit": 2.0, "dimensions_of_bonding": 3, "is_polar": false, "nearest_neighbours_Å": {"As–O": 1.83, "Mn–O": 1.87, "Sr–O": 2.52}, "neighbours": {"Sr": "6 O at 2.52 Å [SrO₆ octahedron, angles 80 to 100°]", "Mn": "6 O at 1.87 Å [MnO₆ octahedron, angles 79 to 99°]", "As": "6 O at 1.83 Å [AsO₆ octahedron, angles 81 to 99°]", "O": "1 As at 1.83 Å, 1 Mn at 1.87 Å (As–O–Mn 100°) and 1 Sr at 2.52 Å"}, "shortest_distances_of_other_pairs_Å": {"Sr–Mn": 3.93}, "lowest_mixture_of_other_formulas": [{"formula": "Sr3(AsO4)2", "space_group": "R-3m", "share_of_atoms": 0.361, "formation_energy_eV_per_atom": -2.61, "structure_is_from": "the Materials Project"}, {"formula": "MnO2", "space_group": "P4_2/mnm", "share_of_atoms": 0.333, "formation_energy_eV_per_atom": -1.836, "structure_is_from": "the Materials Project"}, {"formula": "SrAs2O6", "space_group": "P6_3/mcm", "share_of_atoms": 0.25, "formation_energy_eV_per_atom": -2.033, "structure_is_from": "the Materials Project"}, {"formula": "O2", "share_of_atoms": 0.056}], "energy_above_that_mixture_meV_per_atom": 107}, "structure": {"cell": {"a": 4.905, "c": 5.447}, "sites": [["Sr", "1a", 0, 0, 0], ["Mn", "1d", "1/3", "2/3", 0.5], ["As", "1f", "2/3", "1/3", 0.5], ["O", "6l", 0.3871, 0.0075, 0.3082]], "relaxed_in": "r²SCAN+U (U = 1.7 eV on Mn)", "before_relaxation": {"source": "a calculated one from the Alexandria database", "space_group": "P312", "cell": {"a": 4.997, "c": 5.482}, "sites": [["Sr", "1a", 0, 0, 0], ["Mn", "1d", "1/3", "2/3", 0.5], ["As", "1f", "2/3", "1/3", 0.5], ["O", "6l", 0.386, 0.0088, 0.3063]]}}, "notes_on_the_results": {"notes": ["The states at the Fermi level are averaged over about 0.1 eV. Its bands overlap so little that this average may be what gives it most of them, so they and the Sommerfeld coefficient are only rough.", "Through its 6 O, Sr shares corners with 6 Mn and 6 As. Through its 6 O, Mn shares edges with 3 As, and corners with 6 Sr. Through its 6 O, As shares edges with 3 Mn, and corners with 6 Sr.", "The Mn ions lie on a symmetry axis and, by a rough count from the net moment, may have their d level partly filled, and no run started from a Jahn–Teller distortion that alternates from ion to ion. So r²SCAN+U could have missed a gap that needs such a distortion, or an order of the orbitals or charges.", "Occupations of the d shells' natural orbitals, out of 1 for each spin, with U = 1.7 eV on Mn: Mn, majority 0.99, 0.92 × 2, 0.52 × 2 and minority 0.35 × 2, 0.15 × 2, 0.11.", "The electrons with a U may settle in several states, and this is the lowest that a search found in this cell.", "It has no gap, as the valence and conduction bands overlap, by at least 0.12 eV.", "The crystal comes out as a metal with its U, which suits insulators: a U favours moments, and an order of charges or orbitals that would open a gap can be missed."]}, "run_times": {"relaxation_and_ground_state": ["The learned potential PET-OMat, first guess at the structure, which DFT may not use (9 atoms): 11 s on 4 vCPUs (AMD EPYC).", "r²SCAN+U single point, 21 runs: from 8 s (9 atoms, 4×4×4 k-mesh, spin-polarised, light settings) to 28 s (9 atoms, 96 k-points, spin-polarised) on 4 vCPUs (AMD EPYC), summing to 6.0 min.", "r²SCAN+U single point, 11 runs (spin-polarised): from 11 s (18 atoms, 147 k-points, light settings) to 1.8 min (36 atoms, 196 k-points) on 16 vCPUs (AMD EPYC), summing to 6.2 min.", "r²SCAN+U search for the lowest filling of the orbitals, 2 runs (9 atoms, 3×3×3 k-mesh, spin-polarised, light settings): 10 s each on 4 vCPUs (AMD EPYC).", "r²SCAN+U relaxation, 2 runs (spin-polarised): 19 s (9 atoms, 448 k-points, 6 steps) and 2.0 min (36 atoms, 100 k-points, 7 steps) on 16 vCPUs (AMD EPYC).", "r²SCAN+U single point with band energies, 4 runs (9 atoms, 10×10×10 k-mesh, spin-polarised): from 19 s (bands at 27 k-points) to 55 s (bands at 832 k-points) on 16 vCPUs (AMD EPYC), summing to 2.0 min.", "Together these used 3.2 vCPU-hours."]}}